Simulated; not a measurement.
{"formula": "FePd3", "space_group": "I4/mmm", "property": "optical response and colour of a metal", "method": {"name": "r²SCAN", "program": "dft", "known_error": "In our tests on 21 metals, its reflectance near 633 nm missed the measured one by 4 percentage points in the median, but by 19 to 28 in copper, TiN and AuAl₂, and in an earlier test by 38 in VN."}, "notes": ["The spectrum is that of independent particles, without local fields or spin–orbit coupling. The free electrons' damping isn't calculated, but taken as 0.1 eV. The transitions between bands are smeared by 0.1 eV, and their lifetimes, which would smooth peaks and dips, are left out.", "A reflectance is a flat surface's at normal incidence, and the colour is that of its mirror reflection in daylight. They and ε are means over polarisations. The film is free-standing and has that mean ε, and the sunlight is AM1.5G. The sphere is far smaller than the wavelength, and a value for a range is a mean over photon energy.", "These are the figures of the magnetic order that is given, and can change much with that order. The plasma energy and colour can be far off if the moments are false.", "The lowest plasmon is taken as the first energy at which ε₁ rises through zero with an ε₂ under 2, or under 5 if that zero is sharp.", "The remaining notes are on the crystal's structure and ground state.", "r²SCAN puts the magnetic metals Cr, Fe and Co too low in energy beside many of their compounds, so one that has been made can seem unstable, most of all where that element is among its competing phases.", "r²SCAN can give a metal moments that are too large, or that the real one lacks, and can choose the wrong order."], "caution": "The crystal's structure or ground state is in some doubt; see the notes after the results.", "structure": {"cell": {"a": 3.883, "c": 7.633}, "sites": [["Fe", "2a", 0, 0, 0], ["Pd", "2b", 0, 0, 0.5], ["Pd", "4d", 0, 0.5, 0.25]], "relaxed_in": "r²SCAN", "starting_structure": "a calculated one from the Open Quantum Materials Database"}, "values": {"unscreened_plasma_energy_of_free_electrons_eV": 5.04, "least_unscreened_plasma_energy_over_polarisations_eV": 4.96, "polarisation_of_plasmon_and_onset": "none, as they are those of the mean ε", "lowest_plasmon_eV": null, "interband_onset_eV": null, "reflectance_percent": {"450 nm": 66, "550 nm": 68, "633 nm": 66, "650 nm": 66}, "permittivity_at_633_nm": {"ε1": -9.8, "ε2": 31}, "interband_ε2": {"0.5 eV": 41, "0.75 eV": 46, "1 eV": 50, "1.25 eV": 44, "1.5 eV": 41, "2 eV": 30, "3 eV": 13, "5 eV": 5.2}, "plasmonic_quality_−ε1/ε2_at_633_nm": 0.32, "colour_CIELAB": {"L*": 86, "a*": -1, "b*": 1, "C*": 2}, "sunlight_absorbed_by_an_opaque_piece_percent": 32, "daylight_through_a_10_nm_film_percent": 15, "width_of_hyperbolic_range_eV": 0.0, "absorption_of_a_small_sphere_in_water_um2_per_um3": {"400 to 700 nm": 12, "700 to 1350 nm": 3.4}, "mean_interband_ε2_from_800_to_2500_nm": 45}, "ground_state": {"method": "r²SCAN", "program": "dft", "energy_above_hull_meV_per_atom": 6, "magnetic_order": "ferromagnetic"}, "notes_on_the_results": {"notes": ["The free electrons' plasma energy is 5.04 eV (5.1 across c and 5.0 along c). The mean ε₁ first rises through zero at 7.71 eV, but with an ε₂ of 2.0 that is too damped to count as a plasmon. With such a loss a zero counts only if its width is under a fifth of its energy, and this one's width is 3.35 eV. The mean ε has no plasmon up to 24 eV. By axis, the lowest plasmons are: none under 8 eV (a zero at 0.80 eV is too damped) across c and 7.70 eV (a zero at 1.18 eV is too damped) along c.", "The mean ε₂ of the transitions between bands is already over 1 at 0.3 eV, the lowest energy that is looked at, so no onset is given.", "At 633 nm, depending on the polarisation, it reflects 66% across c and 68% along c, a contrast of 3 points by the unrounded values.", "The absorption of a small sphere of it in water has no strong, clear peak between 0.5 and 5 eV, but rises to 101 μm² per μm³ by 5 eV. The sphere's plasmon needs ε₁ near −3.5 and a small ε₂.", "From 0.81 eV to 1.01 eV, ε₁ is negative for one polarisation and positive for another, and that is the widest of several such stretches. But to count as hyperbolic it has to be larger in size than ε₂ in both, and no such range is 0.05 eV wide. Within that stretch it comes nearest at 0.89 eV, where ε is 3.2 + 52i across c and −16 + 57i along c.", "The remaining notes are on the crystal's structure and ground state.", "The crystal's relaxation began in space group Fm-3m with 4 atoms in the primitive cell, and didn't keep that symmetry.", "Another structure of this formula, one built by analogy with a form of MnPd₃, in space group I4/mmm too but with its atoms arranged differently, lies 6 meV per atom below the crystal."]}, "run_times": {"this_property": ["r²SCAN single point with independent-particle optics (4 atoms, 3,456 k-points, 77 bands, k·p interpolation between the k-points, spin-polarised): 5.2 min on 4 vCPUs (Intel Xeon)."]}}